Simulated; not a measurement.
{"formula": "Zn2Si2SbAs3", "space_group": "C2", "property": "point defect", "of": {"defect": "Zn vacancy"}, "method": {"name": "r²SCAN supercell at one k-point, searched from several starting structures in PBEsol, corrected for its size, and set against HSE06's band edges", "program": "VASP 6.6.1, with our DFT code for the band edges and the permittivity, and pydefect 0.10.1 for the correction"}, "notes": ["Charges from +2 to −2 were calculated, in a supercell of 48 atoms whose images lie 10.6 Å apart. There, at one mean-value k-point, away from Γ, VASP relaxed 35 defect structures with PBEsol, and then, with r²SCAN, the best at each charge that the defect held. A relaxation stops, often at its first step in the second functional, once it is predicted to gain under 4 meV more in the first or 8 meV in the second, and that gain is counted. One that runs out of steps may have up to 50 meV left. The size correction (after Kumagai and Oba) uses a static permittivity of 13.1 to 13.9 by axis."], "caution": "Some of these results are doubtful; see the notes after them.", "structure": {"cell": {"a": 12.498, "b": 5.71, "c": 5.738, "beta": 116.67}, "sites": [["Zn", "4c", 0.1306, 0, 0.8673], ["Si", "4c", 0.1291, 0.5255, 0.3906], ["Sb", "2a", 0, 0.2702, 0], ["As", "2b", 0, 0.755, 0.5], ["As", "4c", 0.2499, 0.2658, 0.7359]], "relaxed_in": "r²SCAN", "starting_structure": "a calculated one, made by putting other elements into a structure from the Materials Project or the Crystallography Open Database and relaxing it with the learned potential PET-OMat"}, "values": {"host_band_gap_eV": 1.38, "stable_charges": [0, -1, -2], "transition_levels": [{"charges": "0/-1", "above_valence_band_eV": 0.08, "below_conduction_band_eV": 1.3, "kind": "probably a shallow acceptor"}, {"charges": "-1/-2", "above_valence_band_eV": 0.38, "below_conduction_band_eV": 1.0}], "formation_energy_with_fermi_level_at_valence_band_top_eV": {"0": 2.24, "-1": 2.32, "-2": 2.7}, "formation_energy_with_fermi_level_in_mid_gap_eV": 1.32, "growth_for_these_energies": {"favours_the_defect": "most", "chemical_potentials_from_elements_at_0_K_eV": {"Zn": -0.29}, "in_equilibrium_with": ["the phases into which the crystal would decompose, in its place", "elemental Sb", "solid ZnSb₂ (structure by analogy)"]}, "opposite_growth": {"chemical_potentials_from_elements_at_0_K_eV": {"Zn": 0.0}, "in_equilibrium_with": ["the phases into which the crystal would decompose, in its place", "elemental Zn"], "adds_to_formation_energy_eV": 0.29}, "unpaired_electrons": {"0": null, "-1": 1, "-2": 0}}, "ground_state": {"method": "r²SCAN", "program": "our DFT code", "energy_above_hull_meV_per_atom": 32, "magnetic_order": "none"}, "notes_on_the_results": {"notes": ["Aligned by the mean electrostatic potential, HSE06's valence-band top lies 0.21 eV below r²SCAN's, and its conduction-band bottom 0.15 eV above r²SCAN's, whose gap is 1.02 eV with the supercell's settings. These values leave out spin–orbit coupling, which narrows the ground state's gap by 0.09 eV. Unless it is said below, a deep level stays put while those edges move, so its depth changes by that edge's shift.", "At a charge of 0 and −1 the hole has a wide orbital made of the band's own states, so that hole's energy is counted from the valence-band top, and moves with it from r²SCAN to HSE06.", "At a charge of −2, its 3 nearest As (at first 2.44 to 2.48 Å away) move about 0.15 Å inwards, and its nearest Sb (at first 2.60 Å away) moves about 0.35 Å inwards. At a charge of −1, with one unpaired electron and 31% of the atoms' spin on one Sb, its 3 nearest As (at first 2.44 to 2.48 Å away) move about 0.15 Å inwards, and its nearest Sb (at first 2.60 Å away) moves about 0.3 Å inwards. At a charge of 0, its 3 nearest As (at first 2.44 to 2.48 Å away) move about 0.2 Å inwards, and its nearest Sb (at first 2.60 Å away) moves about 0.4 Å inwards.", "At a charge of +2 it or the atoms near it can rearrange, but the best such structure that was found misses being stable by 0.43 eV where it comes nearest: one As atom nearby moves 2.2 Å, into the empty site, and then has 2 As at 2.53 to 2.58 Å and 1 Sb at 2.73 Å.", "These energies put the crystal 32 meV per atom above its competing phases of other formulas, so it is taken as level with them, which narrows the chemical potentials' range or fixes them.", "The following capture's numbers are only for information, and aren't settled, since a carrier has a wide orbital, which so small a cell confines. At a charge of −1 the defect can capture an electron from the conduction-band bottom, which frees 1.00 eV. The atoms then move, by 2.0 amu^½ Å in mass-weighted distance, and give 0.15 eV to phonons, so the emission peaks at 0.86 eV. Of that relaxation, 0.03 eV is the correction for the cell's size, mostly for the ions' polarisation beyond it. The motion and its forces are only those within the cell. By the forces that set off that motion, the phonons' mean energy is 29 meV, and so the Huang–Rhys factor is 5.0. That makes the band 0.15 eV wide at half its height in the cold, and 0.21 eV at 300 K. The two states' parabolas cross 1.3 eV up, which is the classical barrier to capture without light. Any error in HSE06's gap passes into these energies.", "At a charge of 0 or above, the vacancy's holes can bond the anions around it in many ways. So further starting structures brought those anions together, or moved one towards the empty site. The most promising new structures, if any, were also relaxed in r²SCAN, and count where it finds them clearly lower. A still lower one isn't ruled out. The spin isn't settled, since with two unpaired electrons the charge of 0 lies only about 0.10 eV higher than with none.", "These numbers aren't settled, and are only for information. With the Fermi level at the valence-band top, the formation energy came out at 2.67 eV at a charge of +2.", "With the Fermi level at the valence-band top, the formation energy is 2.49 eV at a charge of +1. By these runs that charge is never stable, and in a larger cell the defect may not keep it.", "With the Fermi level less than 0.03 eV below the conduction-band bottom its energy is below zero, so it would form until it had pushed the Fermi level back.", "The level (0/−1) is probably shallow, since nearly all of its depth is the correction for the cell's size. Each charge's spin was chosen at a k-point that splits degenerate levels, and in PBEsol unless another came close there, so a higher one may be the true one. Only the nearest neighbours are listed, so longer bonds may be left out.", "The remaining notes are on the crystal's structure and ground state.", "Without spin–orbit coupling, a narrow gap in r²SCAN of a compound of Sb, Te, Hg or Tl can be too wide as well as too narrow."], "on_the_method": {"known_error": "This sort of defect wasn't checked systematically, but donors' levels deeper than 0.1 eV were 0.4 eV from measured ones on average, and anion vacancies' 0.6 eV; formation energies were 0.5 eV off for Schottky and Frenkel pairs, nearly all in halides, and a like calculation of neutral oxygen vacancies was 0.8 eV off."}}, "run_times": {"this_property": ["Our DFT code, r²SCAN single point (8 atoms, 48 k-points): 6 s on 4 vCPUs (AMD EPYC 9R45).", "Our DFT code, HSE06 single point with band energies (8 atoms, 75 k-points, bands at 2 k-points): 1.7 min on 16 vCPUs (AMD EPYC).", "Our DFT code, r²SCAN single point with band energies (8 atoms, 5×5×5 k-mesh, bands at 4 k-points): 13 s on 4 vCPUs (Intel Xeon 6975P-C).", "Our DFT code, r²SCAN DFPT Γ-point phonons, permittivity and Born charges with their ground state (8 atoms, 128 k-points, 432-point k-mesh for the density and further k-points of its own for the field's response): 4.8 min on 16 vCPUs (AMD EPYC).", "pydefect, finite-size charge corrections, 28 runs: 2 to 3 s each on 4 vCPUs (AMD EPYC), summing to 77 s.", "Its runs, timed or not, include those on the perfect crystal, and any on an element, but not those behind its hull of competing phases."]}}